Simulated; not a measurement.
{"formula": "Au6Zn5", "space_group": "Immm", "property": "optical response and colour of a metal", "method": {"name": "r²SCAN", "program": "dft", "known_error": "In our tests on 21 metals, its reflectance near 633 nm missed the measured one by 4 percentage points in the median, but by 19 to 28 in copper, TiN and AuAl₂, and in an earlier test by 38 in VN."}, "notes": ["The spectrum is that of independent particles, without local fields or spin–orbit coupling. The free electrons' damping isn't calculated, but taken as 0.1 eV. The transitions between bands are smeared by 0.1 eV, and their lifetimes, which would smooth peaks and dips, are left out.", "A reflectance is a flat surface's at normal incidence, and the colour is that of its mirror reflection in daylight. They and ε are means over polarisations. The film is free-standing and has that mean ε, and the sunlight is AM1.5G. The sphere is far smaller than the wavelength, and a value for a range is a mean over photon energy.", "r²SCAN puts the filled d bands of Au too high, so any transitions from them begin too low, in a true metal by some tenths of an eV.", "The lowest plasmon is taken as the first energy at which ε₁ rises through zero with an ε₂ under 2, or under 5 if that zero is sharp."], "structure": {"cell": {"a": 4.402, "b": 6.23, "c": 13.085}, "sites": [["Au", "4g", 0, 0.2624, 0], ["Au", "8l", 0, 0.2377, 0.343], ["Zn", "2b", 0, 0.5, 0.5], ["Zn", "4i", 0, 0, 0.1668], ["Zn", "4j", 0.5, 0, 0.3278]], "relaxed_in": "r²SCAN", "starting_structure": "a calculated one from the Alexandria database"}, "values": {"unscreened_plasma_energy_of_free_electrons_eV": 7.85, "least_unscreened_plasma_energy_over_polarisations_eV": 7.23, "polarisation_of_plasmon_and_onset": "along b", "lowest_plasmon_eV": null, "interband_onset_eV": null, "reflectance_percent": {"450 nm": 67, "550 nm": 76, "633 nm": 85, "650 nm": 86}, "permittivity_at_633_nm": {"ε1": -19, "ε2": 8.4}, "interband_ε2": {"0.5 eV": 97, "0.75 eV": 62, "1 eV": 41, "1.25 eV": 22, "1.5 eV": 13, "2 eV": 7.5, "3 eV": 7.9, "5 eV": 3.8}, "plasmonic_quality_−ε1/ε2_at_633_nm": 2.3, "colour_CIELAB": {"L*": 90, "a*": 3, "b*": 8, "C*": 9}, "sunlight_absorbed_by_an_opaque_piece_percent": 17, "daylight_through_a_10_nm_film_percent": 34, "width_of_hyperbolic_range_eV": 0.0, "absorption_of_a_small_sphere_in_water_um2_per_um3": {"400 to 700 nm": 17, "700 to 1350 nm": 1.3}, "mean_interband_ε2_from_800_to_2500_nm": 43}, "ground_state": {"method": "r²SCAN", "program": "dft", "energy_above_hull_meV_per_atom": 21, "magnetic_order": "none"}, "notes_on_the_results": {"notes": ["The free electrons' plasma energy is 7.85 eV (8.0 along a, 8.3 along b and 7.2 along c). The plasmon is given for light polarised along b, where the crystal conducts best. That polarisation's ε₁ first rises through zero at 7.15 eV, but with an ε₂ of 3.2 that is too damped to count as a plasmon. With such a loss a zero counts only if its width is under a fifth of its energy, and this one's width is more than that energy. That polarisation has no plasmon up to 22 eV.", "For light polarised along b, the ε₂ of the transitions between bands is already over 1 at 0.3 eV, the lowest energy that is looked at, so no onset is given.", "At 633 nm, depending on the polarisation, it reflects 84% along a, 87% along b and 82% along c, a contrast of 5 points.", "The absorption of a small sphere of it in water has no strong, clear peak between 0.5 and 5 eV, but rises to 107 μm² per μm³ by 5 eV. The sphere's plasmon needs ε₁ near −3.5 and a small ε₂.", "From 6.53 eV to 7.15 eV, ε₁ is negative for one polarisation and positive for another. But to count as hyperbolic it has to be larger in size than ε₂ in both, and no such range is 0.05 eV wide. Within that stretch it comes nearest at 6.88 eV, where ε is 0.05 + 3.3i along a, −0.13 + 3.3i along b and 0.12 + 3.1i along c."]}, "run_times": {"this_property": ["r²SCAN single point with independent-particle optics (11 atoms, 320 k-points, 160-point k-mesh for the optics, 144 bands, k·p interpolation between the k-points): 2.0 min on 4 vCPUs (AMD EPYC)."]}}